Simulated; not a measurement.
{"series": "O K edges: perfect cells of amorphous In–Ga–Zn oxides in which Zn is 2/3 of the cations", "what_changes": "how much of the rest is Ga, in place of In, and the rate of cooling where the members' names differ in it", "about": "These values are gathered from the members' own records, and the series may have further members that aren't given here. A pair of members is compared in the methods that have both. The methods disagree on it if two put it in opposite orders, each by more than any stated margin, and it's otherwise too close to tell if one is within that margin. Signs are counted likewise. A percentage is null where the mean size is within the margin. Agreement between methods doesn't show that they're right.", "quantities": [{"quantity": "the mean over a film of the edge of an O drawn at random, in eV", "methods_and_checks": ["Plane-wave PAW DFT in VASP 6.6.1, with the potentials In_d, Ga_d_GW, Zn, O and H, at 450 eV, in a periodic amorphous cell of about 72 metal atoms, made self-consistent at the one k-point (¼, ¼, ¼). Each run begins with a rough one in PBEsol, which in a charged cell gives a BRMIX warning, as it starts from neutral atoms. Every run is a single point at a structure that r²SCAN relaxed in our DFT code, in a cell that a learned potential had quenched. The O K edge is the absorption of X-rays by one O's 1s electron, in the dipole approximation, as the mean of three polarisations. The cell is made self-consistent, without spin, with a whole 1s electron or half of one taken from that O and from the cell, in the meta-GGA r²SCAN or LAK. With that density held, the empty levels are found at four special k-points. A line's energy is its level, plus the cost in total energy of the whole hole in the same functional, plus one constant for each method, which puts crystalline ZnO's highest peak at 537.6 eV, the median of seven published spectra, which span 1.1 eV. Lines are Gaussians, 1 eV wide at half height, and there are no vibrations or excitations of a second electron. Everything is for 528 to 548 eV. The edge is where the cross-section first reaches 0.25 Mb, the mean energy is weighted by it, and a peak is a maximum that stands out by 3% of the highest. An initial-state shift is the depth of r²SCAN's 1s level with no hole, less the mean in the perfect cell. The O were drawn at random. In, Ga and Zn count as bonded to O within 2.65, 2.35 and 2.5 Å, and to H within 2.45, 2.2 and 2.25, and H to O within 1.3. At three sites in r²SCAN with a whole hole, a 3×3×3 mesh in place of the four k-points changed the cross-section by 1% on average, and moved the edge and peaks by at most 0.1 eV, though a faint peak can come or go. No larger cell was tried, and no second code has repeated a spectrum. Six measured peaks of crystalline β-Ga₂O₃, In₂O₃ and Mg(OH)₂ were compared with our nearest ones. On the scale that we had fixed beforehand, from the highest peaks of ZnO and MgO, r²SCAN's with a whole hole were 1.0 eV off on average, or 30% of the peaks' spacing, which misses our bar of 15%. That matched different peaks of MgO, so after seeing the spectra we set the scale here on ZnO alone. On it the miss is 0.5 eV (15%) with a whole hole in either functional, which is no fresh test. Half a hole does as well on the oxides, but gives no separate first peak in the hydroxide. The heights weren't checked, and we found no measured spectrum of a film like these or of a defect. The methods share their atoms, so they can agree on a difference that is only the sample's scatter."], "members": [{"member": "In:Ga:Zn = 1:0:2, cooled at 10 K/ps", "note": "Over 56 values, with a standard error of about 0.04.", "r²SCAN, whole hole": 531.75, "r²SCAN, half a hole": 531.56, "LAK, whole hole": 531.7}, {"member": "In:Ga:Zn = 1:1:4, cooled at 10 K/ps", "note": "Over 48 values, with a standard error of about 0.06.", "r²SCAN, whole hole": 532.11, "r²SCAN, half a hole": 532.01, "LAK, whole hole": 532.05}, {"member": "In:Ga:Zn = 0:1:2, cooled at 30 K/ps", "note": "Over 56 values, with a standard error of about 0.05.", "r²SCAN, whole hole": 532.43, "r²SCAN, half a hole": 532.42, "LAK, whole hole": 532.33}], "agreement": {"margin": 0.09, "all methods": {"on_each_member's_sign": {"agree": 3, "disagree": 0}, "on_each_pair's_order": {"agree": 3, "disagree": 0}}, "r²SCAN, half a hole against r²SCAN, whole hole": {"on_each_member's_sign": {"agree": 3, "disagree": 0}, "on_each_pair's_order": {"agree": 3, "disagree": 0}, "mean_difference": -0.1, "mean_absolute_difference_as_percent_of_the_mean_size": 0.0, "mean_absolute_difference_in_changes_between_members_as_percent_of_their_mean_size": 26.5}, "LAK, whole hole against r²SCAN, whole hole": {"on_each_member's_sign": {"agree": 3, "disagree": 0}, "on_each_pair's_order": {"agree": 3, "disagree": 0}, "mean_difference": -0.07, "mean_absolute_difference_as_percent_of_the_mean_size": 0.0, "mean_absolute_difference_in_changes_between_members_as_percent_of_their_mean_size": 7.4}}}, {"quantity": "the mean over a film of the mean energy of an O drawn at random, in eV", "methods_and_checks": ["Plane-wave PAW DFT in VASP 6.6.1, with the potentials In_d, Ga_d_GW, Zn, O and H, at 450 eV, in a periodic amorphous cell of about 72 metal atoms, made self-consistent at the one k-point (¼, ¼, ¼). Each run begins with a rough one in PBEsol, which in a charged cell gives a BRMIX warning, as it starts from neutral atoms. Every run is a single point at a structure that r²SCAN relaxed in our DFT code, in a cell that a learned potential had quenched. The O K edge is the absorption of X-rays by one O's 1s electron, in the dipole approximation, as the mean of three polarisations. The cell is made self-consistent, without spin, with a whole 1s electron or half of one taken from that O and from the cell, in the meta-GGA r²SCAN or LAK. With that density held, the empty levels are found at four special k-points. A line's energy is its level, plus the cost in total energy of the whole hole in the same functional, plus one constant for each method, which puts crystalline ZnO's highest peak at 537.6 eV, the median of seven published spectra, which span 1.1 eV. Lines are Gaussians, 1 eV wide at half height, and there are no vibrations or excitations of a second electron. Everything is for 528 to 548 eV. The edge is where the cross-section first reaches 0.25 Mb, the mean energy is weighted by it, and a peak is a maximum that stands out by 3% of the highest. An initial-state shift is the depth of r²SCAN's 1s level with no hole, less the mean in the perfect cell. The O were drawn at random. In, Ga and Zn count as bonded to O within 2.65, 2.35 and 2.5 Å, and to H within 2.45, 2.2 and 2.25, and H to O within 1.3. At three sites in r²SCAN with a whole hole, a 3×3×3 mesh in place of the four k-points changed the cross-section by 1% on average, and moved the edge and peaks by at most 0.1 eV, though a faint peak can come or go. No larger cell was tried, and no second code has repeated a spectrum. Six measured peaks of crystalline β-Ga₂O₃, In₂O₃ and Mg(OH)₂ were compared with our nearest ones. On the scale that we had fixed beforehand, from the highest peaks of ZnO and MgO, r²SCAN's with a whole hole were 1.0 eV off on average, or 30% of the peaks' spacing, which misses our bar of 15%. That matched different peaks of MgO, so after seeing the spectra we set the scale here on ZnO alone. On it the miss is 0.5 eV (15%) with a whole hole in either functional, which is no fresh test. Half a hole does as well on the oxides, but gives no separate first peak in the hydroxide. The heights weren't checked, and we found no measured spectrum of a film like these or of a defect. The methods share their atoms, so they can agree on a difference that is only the sample's scatter."], "members": [{"member": "In:Ga:Zn = 1:0:2, cooled at 10 K/ps", "note": "Over 56 values, with a standard error of about 0.03.", "r²SCAN, whole hole": 538.4, "r²SCAN, half a hole": 538.56, "LAK, whole hole": 538.37}, {"member": "In:Ga:Zn = 1:1:4, cooled at 10 K/ps", "note": "Over 48 values, with a standard error of about 0.04.", "r²SCAN, whole hole": 538.57, "r²SCAN, half a hole": 538.84, "LAK, whole hole": 538.53}, {"member": "In:Ga:Zn = 0:1:2, cooled at 30 K/ps", "note": "Over 56 values, with a standard error of about 0.03.", "r²SCAN, whole hole": 538.67, "r²SCAN, half a hole": 539.03, "LAK, whole hole": 538.61}], "agreement": {"margin": 0.06, "all methods": {"on_each_member's_sign": {"agree": 3, "disagree": 0}, "on_each_pair's_order": {"agree": 3, "disagree": 0}}, "r²SCAN, half a hole against r²SCAN, whole hole": {"on_each_member's_sign": {"agree": 3, "disagree": 0}, "on_each_pair's_order": {"agree": 3, "disagree": 0}, "mean_difference": 0.263, "mean_absolute_difference_as_percent_of_the_mean_size": 0.0, "mean_absolute_difference_in_changes_between_members_as_percent_of_their_mean_size": 74.1}, "LAK, whole hole against r²SCAN, whole hole": {"on_each_member's_sign": {"agree": 3, "disagree": 0}, "on_each_pair's_order": {"agree": 3, "disagree": 0}, "mean_difference": -0.0433, "mean_absolute_difference_as_percent_of_the_mean_size": 0.0, "mean_absolute_difference_in_changes_between_members_as_percent_of_their_mean_size": 11.1}}}]}